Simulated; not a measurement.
{"step": "SiH3Cl* → SiH2Cl* + H*", "covered_by": "acac*, 4 in the cell, or 2.6 a nm²", "abbreviations": {"acac": "acetylacetonate, C5H7O2"}, "face": "CoSi(100)", "about": "Part of a network of reactions for the thermal atomic layer deposition of CoSi on itself. The slab was cut from the crystal at rev-vdW-DF2's lattice (a = 4.419 Å), and is 7.5 Å thick, with its lowest 50% of atoms held and Co and Si outermost. In rev-vdW-DF2 it had the lowest surface energy, by only 1 to 3%, of 29 endings of 6 low-index faces that aren't polar, each in its smallest cell, at chemical potentials midway between those of the film's equilibria with its two neighbouring solids. In rev-vdW-DF2's tests of this slab with Cl, CO and an adatom, a finer k-mesh than the energies' moved an energy of adsorption by up to 0.008 eV (0.5%), a wider cell (where the site was the same) by 0.005 eV (0.3%), and more held layers by 0.01 eV (0.7%), where the percentages are of those energies' mean size. The clean slab has no moment in rev-vdW-DF2, but r²SCAN+rVV10 has a magnetic state that is 20 meV an atom lower, which isn't used.", "method": "Plane-wave PAW DFT in our DFT code. rev-vdW-DF2 made the structures and vibrations, from starts that learned potentials proposed, and r²SCAN+rVV10, optB88-vdW and RPBE are single points on those structures. optB88-vdW is close kin to rev-vdW-DF2, so their agreement shows little. RPBE has no dispersion, so it binds large fragments too weakly, to the slab and to each other. A star marks what is adsorbed. Energies are electronic, with no zero-point energy unless they say so. PET-MAD ran with D3 dispersion. The slab is Co64Si64, with its lowest 64 atoms held, in a cell of 1.56 nm² by 25 Å, with a dipole correction. Its k-mesh is 2×2 shifted for structures and 2×2 shifted for energies, which are extrapolated from a Gaussian smearing of 0.2 eV. Each energy had a search for lower electronic states. rev-vdW-DF2's also tested for a magnet, and the other methods have spin only where it found one. In a bond or a structure the slab's atoms are marked (s) and the layer's (l), and z is from the slab's highest atom under the layer alone. Atoms count as bonded within 1.22 times the sum of their covalent radii plus 0.1 Å, and hollows of different stacking aren't told apart. Wavenumbers are with the slab held still, so by the reduced mass the stretch of a bond to one of its atoms is too low, by up to about half where that atom is much the lighter. The layer is held still too, so the stretch of a heavy atom's bond to one of its light atoms can be several times too low. The layer's copies are spectators, and whatever the equation names is added to them. Every structure has that same count, which stay whole on the slab but are arranged anew, and its energy is taken against the layer alone, as its own search arranged it, which needn't be the lowest way. What is added can squeeze the spectators into the rest of a small cell, which can cost more than on a wide face at this coverage. Only a metal atom that is added, bare or in a complex, may bond to spectators, and not if one of its ligands is their like. Any other bond to one counts as another species, and so as another step. Whether such a layer would form, or last at a process's temperature, isn't tested here. Each reactant and product is at its lowest found, in a cell of its own with the whole layer. But SiH3Cl* was sought by landing the free molecule, so a lower form may lie behind a barrier. A path may pass through such a form, and the values still count from the given one.", "the_layer_alone_in_rev-vdW-DF2": {"copies_by_their_bonds": {"C to 1 Co (×3); O to 1 Si (×2)": 1, "C to 1 Co (×2); O to 1 Si (×2)": 1, "C to 1 Co; C to 1 Co and 1 Si; O to 1 Si (×2)": 1, "O to 1 Co; O to 1 Si": 1}}, "search": "The learned potential PET-MAD began 18 scans and 40 guesses with the bonds half made, tried tops in 64 further arrangements of the spectators, and refined the lowest. DFT tried 2 of its lowest paths, and a lower one may exist. Moves between sites, of the spectators too, are taken to be faster than the step.", "known_errors": ["Against 15 barriers of small molecules on Ru, Rh, Ir and NiAl, derived from measurements (three are those of functionals that match molecular beams, one of them RPBE), the mean absolute error was 0.41 eV (46% of the mean size) in rev-vdW-DF2, 0.50 (55%) in r²SCAN+rVV10, 0.35 (39%) in optB88-vdW and 0.16 (18%) in RPBE. On average rev-vdW-DF2 put the 7 from the gas 0.56 eV (77%) too low, the 5 splittings on the surface 0.29 eV (31%) too low and the 3 recombinations 0.28 eV (22%) too high. In rev-vdW-DF2, 29 differences between them of over 0.2 eV (0.87 on average) were 58% off, and 86% had the right sign. So rev-vdW-DF2 missed our pass mark (0.2 eV and 25%, with differences under 50% off and 85% right in sign). RPBE met it. Trends between faces are barely tested. No measured case had a halogen, a precursor or a large ligand, or was on Mo or a silicide.", "That check is of clean faces. Among spectators only two values were checked, water's binding among O on Ru and CO's barrier to burning among O on Rh (with 0.44 of a layer, against the measured 0.5), and the mean absolute error was 0.18 eV (20% of the mean size) in rev-vdW-DF2, 0.33 (37%) in r²SCAN+rVV10, 0.18 (21%) in optB88-vdW and 0.27 (30%) in RPBE. These are too few for a pass.", "A lower arrangement may exist. A fragment that is no step's reactant has seldom had such a start.", "Of 161 random states and tops on covered faces, a search twice as long from another seed found one lower by over 0.1 eV for 29 (18%), by 1.12 eV at most, and only a higher one for 25. It found one for 1 of the 2 that had none.", "In 14 random cases with no spin in the narrower cells, VASP's r²SCAN+rVV10 gave the saddles' heights over their two ends within 0.008 eV of this program's on average (1.0% of their mean size), and 0.04 eV at worst."], "outcome": "The top is a saddle that was converged on DFT's forces, with a negative curvature along its mode. DFT relaxations from its two sides gave the structures before and after it. Those could stop at 0.05 eV/Å, so either may be a shelf and no true minimum.", "top_above_the_reactants_eV": {"covered": {"rev-vdW-DF2": 0.4, "r²SCAN+rVV10": 0.39, "optB88-vdW": 0.47, "RPBE": 0.59, "range": "0.20 eV, 43% of their mean size (0.08 eV without RPBE)"}, "clean": {"rev-vdW-DF2": 0.35, "r²SCAN+rVV10": 0.38, "optB88-vdW": 0.37, "RPBE": 0.35}}, "top_above_the_free_molecule_eV": {"covered": {"rev-vdW-DF2": -0.09, "r²SCAN+rVV10": -0.32, "optB88-vdW": -0.1, "RPBE": 0.92, "range": "1.24 eV, 347% of their mean size (0.23 eV without RPBE)", "signs": "differ, but only by RPBE's"}, "clean": {"rev-vdW-DF2": -1.22, "r²SCAN+rVV10": -1.4, "optB88-vdW": -1.12, "RPBE": -0.39}}, "top_above_the_products_eV": {"covered": {"rev-vdW-DF2": 0.86, "r²SCAN+rVV10": 0.92, "optB88-vdW": 0.79, "RPBE": 1.02, "range": "0.23 eV, 26% of their mean size (0.13 eV without RPBE)"}, "clean": {"rev-vdW-DF2": 0.52, "r²SCAN+rVV10": 0.63, "optB88-vdW": 0.41, "RPBE": 0.43}}, "reaction_energy_eV": {"covered": {"rev-vdW-DF2": -0.46, "r²SCAN+rVV10": -0.53, "optB88-vdW": -0.32, "RPBE": -0.42, "range": "0.21 eV, 49% of their mean size (0.21 eV without RPBE)", "signs": "agree"}, "clean": {"rev-vdW-DF2": -0.18, "r²SCAN+rVV10": -0.25, "optB88-vdW": -0.03, "RPBE": -0.08}}, "rise_of_the_top_from_the_clean_face_eV": {"rev-vdW-DF2": 1.14, "r²SCAN+rVV10": 1.08, "optB88-vdW": 1.02, "RPBE": 1.3, "range": "0.28 eV, 25% of their mean size (0.12 eV without RPBE)", "signs": "agree"}, "entrance": "PET-MAD pressed the molecule through the layer onto the slab and lifted it off in several ways, and DFT relaxed only the highest point of the lowest one or two, with the height of its centre held and springs that keep its bonds from stretching far, which can raise it. A point whose layer then moved by over 0.8 Å is passed over, so the easiest way in may be lower. It lay 5.9 Å from the slab, and at -0.14 eV against the free molecule in rev-vdW-DF2. So no clear barrier over the gas was seen, but the potential may hide one further in. The layer moved by up to 0.7 Å in that relaxation, so a point further in may lie higher.", "rates": {"about": "By transition-state theory, at kT/h over the highest in free energy of the top and the two sides, with no tunnelling, diffusion or count of equivalent paths. Where two fragments meet, a constant is per site, and is to be multiplied by both coverages. The adsorbate's atoms vibrate harmonically on a rigid slab, with imaginary modes and those under 50 cm⁻¹ raised to that, which understates the entropy of what is loosely bound. They leave out the layer's own vibrations and the entropy of its arrangements.", "°C": [200, 300, 400], "forward": {"rev-vdW-DF2_zero_point_change_to_the_top_eV": -0.03, "rev-vdW-DF2_prefactor_over_the_top_at_300_°C_per_s": "1.6e+13", "log10_rate_constant_per_s": {"rev-vdW-DF2": [9.2, 9.9, 10.5], "r²SCAN+rVV10": [9.4, 10.1, 10.6], "optB88-vdW": [8.5, 9.4, 10.0], "RPBE": [7.2, 8.3, 9.1], "range": [2.2, 1.8, 1.5], "range_without_RPBE": [0.9, 0.7, 0.6]}}, "backward": {"rev-vdW-DF2_zero_point_change_to_the_top_eV": -0.04, "rev-vdW-DF2_prefactor_over_the_top_at_300_°C_per_s": "4.3e+13", "log10_rate_constant_per_s": {"rev-vdW-DF2": [4.8, 6.4, 7.5], "r²SCAN+rVV10": [4.2, 5.9, 7.1], "optB88-vdW": [5.6, 7.1, 8.1], "RPBE": [3.1, 5.0, 6.4], "range": [2.5, 2.1, 1.7], "range_without_RPBE": [1.4, 1.2, 1.0]}}, "from_the_gas": {"about": "Of an ideal gas that is trapped at every collision, and then either leaves or takes this step, on 15 sites a nm². It assumes a free way to where the path begins, which may be a ready hole in the layer, so the real chance may be orders of magnitude lower.", "collisions_per_site_and_s_at_10_Pa": [9900.0, 9000.0, 8300.0], "log10_chance_per_collision_if_the_way_in_is_free": {"rev-vdW-DF2": [-2.7, -2.7, -2.7], "r²SCAN+rVV10": [-0.4, -0.8, -1.1], "optB88-vdW": [-2.6, -2.6, -2.7], "RPBE": [-13.4, -11.6, -10.3], "range": [13.0, 10.8, 9.2], "range_without_RPBE": [2.3, 1.9, 1.6]}}}, "in_rev-vdW-DF2": {"apart": {"SiH3Cl*": "Si to 1 Co and 1 Si; H to 1 Co; H to 1 Si", "H*": "H to 2 Co", "SiH2Cl*": "Si to 2 Co and 2 Si; H to 1 Co"}, "along_the_path": {"before": {"eV_against_the_top_on_the_structures_mesh": -0.02, "parting_Si1–H3_Å": 1.83, "bonded": "Si to 1 Co and 1 Si; H to 1 Co"}, "top": {"eV_against_the_top_on_the_structures_mesh": 0.0, "parting_Si1–H3_Å": 2.12, "bonded": "Si to 1 Co and 1 Si; H to 1 Co"}, "after": {"eV_against_the_top_on_the_structures_mesh": -0.07, "parting_Si1–H3_Å": 2.59, "bonded": "Si to 1 Co and 1 Si; H to 2 Co"}}, "at_the_top": {"bonds_to_the_slab_Å": {"Si1–Co(s)": [2.25], "Si1–Si(s)": [2.91], "H3–Co(s)": [1.52]}, "own_bonds_Å": {"Si1–H2": 1.5, "Si1–H4": 1.51, "Si1–Cl5": 2.17}, "bader_charge_e": -0.27, "bader_charges_e": {"Si1": 2.0, "H2": -0.64, "H3": -0.21, "H4": -0.66, "Cl5": -0.76}, "work_function_eV": {"the_layer_alone": 3.63, "with_it": 3.59}, "wavenumbers_cm-1": "320i 50 73 134 165 288 417 485 517 701 796 927 1843 2010 2126", "to_the_nearest_spectators_Å": ["H4–H(l) 1.87", "H4–H(l) 2.94", "Si1–O(l) 3.10"], "structure_Å": "Si1 0.00 0.00 2.07; H2 -0.89 -0.98 2.78; H3 1.51 -0.86 0.86; H4 -0.59 1.35 2.43; Cl5 1.70 0.05 3.42; Si(s) -1.73 0.54 -0.20; Co(s) 0.43 -0.40 -0.10; H(l) 0.62 2.76 2.23; H(l) -1.58 4.08 1.97; O(l) 0.60 -2.99 1.53"}}, "notes": ["Some of the clean face's values are from a cell of another width.", "In RPBE the reactant lies above the free molecule at this structure, so barriers and rates from that state mean little there."], "doubts": ["Some of these results are doubtful; see the notes after them."], "notes_on_the_results": {"doubts": ["On PET-MAD 18 of 40 starts of SiH3Cl* on the clean face broke up, so it may split as it lands. Its state is only the lowest that stayed whole."]}, "run_times": ["a search for a fragment's layers with the learned potential PET-MAD (268 atoms): 9,609 s on 16 vCPUs (AMD EPYC).", "anneals by molecular dynamics, and relaxations with a learned potential, and not DFT (184 atoms): 136 s on one shared H100.", "relaxations with a learned potential, and not DFT (184 atoms): 2 s on one shared H100.", "rev-vdW-DF2 relaxation of a slab in our DFT code, 4 runs (184 atoms): 421 to 984 s each on 16 vCPUs (AMD EPYC).", "rev-vdW-DF2 single point on a slab in our DFT code, with a search for lower electronic states, 4 runs (184 to 189 atoms): 63 to 3,266 s each on 16 vCPUs (AMD EPYC, Intel Xeon).", "a search for a fragment's poses with the learned potential PET-MAD (133 atoms): 544 s on 16 vCPUs (AMD EPYC).", "a search for a step's saddles with the learned potential PET-MAD, 2 runs (133 to 189 atoms): 1,229 to 4,069 s each on 16 vCPUs (AMD EPYC).", "a search for a fragment's poses among spectators with the learned potential PET-MAD (189 atoms): 4,014 s on 16 vCPUs (Intel Xeon).", "rev-vdW-DF2 search for a saddle and its ends in our DFT code, with the learned potential PET-MAD choosing the steps (189 atoms): 1,960 s on 16 vCPUs (Intel Xeon).", "r²SCAN+rVV10 single point on a slab in our DFT code, with a search for lower electronic states, 2 runs (184 to 189 atoms): 225 to 251 s each on 16 vCPUs (AMD EPYC).", "optB88-vdW single point on a slab in our DFT code, with a search for lower electronic states, 2 runs (184 to 189 atoms): 68 to 78 s each on 16 vCPUs (AMD EPYC).", "RPBE single point on a slab in our DFT code, with a search for lower electronic states, 2 runs (184 to 189 atoms): 85 to 103 s each on 16 vCPUs (Intel Xeon).", "rev-vdW-DF2 force constants of an adsorbate by finite differences in our DFT code (189 atoms): 1,549 s on 16 vCPUs (Intel Xeon)."]}